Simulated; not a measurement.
{"formula": "La3SiN4F", "space_group": "Pnma", "property": "phonon spectrum", "method": {"name": "harmonic phonons by finite displacements in r²SCAN", "program": "The DFT code for the forces and phonopy 4.13 for the interpolation, with our own scripts for the force constants and sums", "known_error": "In our tests of r²SCAN on insulators without moments, the highest optical frequency at Γ, without any longitudinal shift, was typically 1.3% from the measured one (91 crystals) and the entropy at 298 K 1.2% (62), with nine in ten within about 6 and 4%, but one soft polar mode was 30% too low."}, "notes": ["The force constants are from frozen waves at 8 distinct wavevectors, on a superlattice that is at least 13 Å across.", "The LO–TO splitting is from Born charges and ε∞ found by perturbation theory with r²SCAN.", "The optical frequencies at Γ are without the shift of the longitudinal modes.", "The sums over the modes are given whether or not the crystal survives to each temperature, and leave out anharmonicity and thermal expansion.", "An instability between the calculated wavevectors could be missed, as could a weak one to a uniform strain.", "The Debye temperature is that of a Debye spectrum with the same mean frequency, and can lie far from the usual one, which rests on the sound waves.", "The dispersion's lines are in the reciprocal axes of the conventional cell, and run from Γ up to the wave that doubles the primitive cell. A point with * is interpolated, which is least sure for the lowest branches, and can make a real mode imaginary. At ζ = 0 the longitudinal modes have their shift for that direction. Only the lowest and the highest modes are listed, and … stands for the rest.", "Wavevectors q are in the reciprocal axes of the conventional cell.", "The remaining notes are on the crystal's structure and ground state.", "The gap in r²SCAN is typically 20 to 30% too narrow, by our tests."], "structure": {"cell": {"a": 9.936, "b": 7.739, "c": 6.9}, "sites": [["La", "4c", 0.0335, 0.25, 0.0861], ["La", "8d", 0.1624, 0.0253, 0.5995], ["Si", "4c", 0.3935, 0.25, 0.809], ["N", "4c", 0.2232, 0.25, 0.8731], ["N", "4c", 0.4925, 0.25, 0.0199], ["N", "8d", 0.0777, 0.5568, 0.1906], ["F", "4c", 0.2736, 0.25, 0.3378]], "relaxed_in": "r²SCAN", "starting_structure": "a calculated one from the Materials Project"}, "values": {"has_imaginary_modes": false, "highest_frequency_cm-1": 899, "optical_frequencies_at_gamma_cm-1": [71, 73, 78, 79, 83, 88, 89, 93, 97, 97, 99, 110, 112, 115, 121, 122, 125, 127, 128, 128, 130, 131, 133, 136, 137, 139, 146, 147, 149, 152, 153, 153, 156, 165, 166, 175, 182, 183, 185, 188, 189, 193, 196, 198, 205, 209, 224, 228, 231, 236, 236, 243, 244, 249, 251, 256, 259, 261, 267, 278, 280, 281, 282, 291, 308, 311, 316, 316, 321, 386, 386, 395, 399, 406, 446, 455, 467, 496, 505, 506, 509, 513, 518, 523, 539, 543, 551, 573, 578, 750, 753, 757, 770, 779, 779, 796, 816, 826, 826, 827, 828, 835, 844, 848, 853], "highest_longitudinal_frequency_at_gamma_cm-1": 899, "frequencies_at_zone_boundary_cm-1": {"q = (1/2, 0, 0)": [50, 50, 54, 54, 71, 71, 81, 81, 92, 92, 97, 97, 105, 105, 107, 107, 110, 110, 115, 115, 126, 126, 127, 127, 136, 136, 137, 137, 145, 145, 148, 148, 154, 154, 163, 163, 165, 165, 179, 179, 186, 186, 197, 197, 204, 204, 207, 207, 219, 219, 228, 228, 231, 231, 235, 235, 262, 262, 265, 265, 267, 267, 276, 276, 292, 292, 293, 293, 312, 312, 347, 347, 391, 391, 421, 421, 422, 422, 444, 444, 504, 504, 507, 507, 517, 517, 543, 543, 565, 565, 567, 567, 752, 752, 771, 771, 779, 779, 817, 817, 827, 827, 831, 831, 846, 846, 852, 852], "q = (0, 1/2, 0)": [59, 59, 64, 64, 81, 81, 82, 82, 91, 91, 101, 101, 103, 103, 107, 107, 118, 118, 123, 123, 124, 124, 129, 129, 134, 134, 141, 141, 152, 152, 153, 153, 159, 159, 159, 159, 162, 162, 181, 181, 182, 182, 186, 186, 192, 192, 194, 194, 224, 224, 225, 225, 241, 241, 249, 249, 250, 250, 250, 250, 272, 272, 272, 272, 288, 288, 290, 290, 334, 334, 353, 353, 383, 383, 404, 404, 428, 428, 465, 465, 507, 507, 508, 508, 523, 523, 529, 529, 563, 563, 563, 563, 754, 754, 759, 759, 786, 786, 788, 788, 811, 811, 816, 816, 877, 877, 891, 891], "q = (0, 0, 1/2)": [64, 64, 71, 71, 75, 75, 90, 90, 91, 91, 95, 95, 101, 101, 104, 104, 108, 108, 110, 110, 121, 121, 126, 126, 126, 126, 138, 138, 150, 150, 154, 154, 158, 158, 160, 160, 170, 170, 177, 177, 189, 189, 192, 192, 200, 200, 203, 203, 207, 207, 217, 217, 232, 232, 237, 237, 254, 254, 261, 261, 270, 270, 282, 282, 292, 292, 313, 313, 314, 314, 346, 346, 384, 384, 399, 399, 422, 422, 457, 457, 504, 504, 514, 514, 520, 520, 539, 539, 558, 558, 562, 562, 750, 750, 763, 763, 793, 793, 803, 803, 827, 827, 829, 829, 845, 845, 855, 855], "q = (0, 1/2, 1/2)": [66, 66, 70, 70, 78, 78, 82, 82, 89, 89, 96, 96, 103, 103, 106, 106, 112, 112, 120, 120, 125, 125, 130, 130, 146, 146, 146, 146, 147, 147, 150, 150, 155, 155, 165, 165, 173, 173, 175, 175, 189, 189, 195, 195, 200, 200, 205, 205, 213, 213, 217, 217, 238, 238, 245, 245, 248, 248, 256, 256, 266, 266, 266, 266, 274, 274, 308, 308, 316, 316, 350, 350, 385, 385, 403, 403, 416, 416, 467, 467, 507, 507, 509, 509, 524, 524, 534, 534, 541, 541, 571, 571, 756, 756, 757, 757, 787, 787, 788, 788, 809, 809, 816, 816, 872, 872, 884, 884], "q = (1/2, 1/2, 0)": [69, 69, 69, 69, 76, 76, 76, 76, 92, 92, 92, 92, 108, 108, 108, 108, 120, 120, 120, 120, 127, 127, 127, 127, 143, 143, 143, 143, 154, 154, 154, 154, 162, 162, 162, 162, 165, 165, 165, 165, 183, 183, 183, 183, 203, 203, 203, 203, 220, 220, 220, 220, 233, 233, 233, 233, 257, 257, 257, 257, 268, 268, 268, 268, 295, 295, 295, 295, 338, 338, 338, 338, 399, 399, 399, 399, 445, 445, 445, 445, 508, 508, 508, 508, 529, 529, 529, 529, 561, 561, 561, 561, 757, 757, 757, 757, 787, 787, 787, 787, 814, 814, 814, 814, 883, 883, 883, 883], "q = (1/2, 0, 1/2)": [72, 72, 73, 73, 76, 76, 81, 81, 84, 84, 95, 95, 96, 96, 106, 106, 108, 108, 116, 116, 125, 125, 130, 130, 133, 133, 138, 138, 139, 139, 155, 155, 157, 157, 168, 168, 172, 172, 172, 172, 185, 185, 190, 190, 195, 195, 199, 199, 215, 215, 221, 221, 224, 224, 232, 232, 250, 250, 272, 272, 277, 277, 278, 278, 295, 295, 306, 306, 319, 319, 337, 337, 398, 398, 409, 409, 424, 424, 436, 436, 507, 507, 515, 515, 516, 516, 553, 553, 556, 556, 558, 558, 751, 751, 761, 761, 789, 789, 805, 805, 828, 828, 832, 832, 844, 844, 854, 854], "q = (1/2, 1/2, 1/2)": [73, 73, 73, 73, 80, 80, 80, 80, 94, 94, 94, 94, 99, 99, 99, 99, 113, 113, 113, 113, 127, 127, 127, 127, 144, 144, 144, 144, 155, 155, 155, 155, 161, 161, 161, 161, 171, 171, 171, 171, 189, 189, 189, 189, 201, 201, 201, 201, 211, 211, 211, 211, 235, 235, 235, 235, 257, 257, 257, 257, 268, 268, 268, 268, 301, 301, 301, 301, 325, 325, 325, 325, 401, 401, 401, 401, 437, 437, 437, 437, 507, 507, 507, 507, 531, 531, 531, 531, 560, 560, 560, 560, 756, 756, 756, 756, 787, 787, 787, 787, 814, 814, 814, 814, 878, 878, 878, 878]}, "dispersion_cm-1": {"(ζ, 0, 0)": {"ζ = 0": [0, 0, 0, 71, 73, 78, 79, 83, 88, 89, 93, 97, 97, 99, 110, 112, 115, "…", 835, 844, 848, 851, 853], "ζ = 1/4*": [26, 27, 49, 68, 71, 74, 75, 79, 83, 90, 99, 99, 101, 101, 110, "…", 834, 844, 847, 851, 852], "ζ = 1/2": [50, 50, 54, 54, 71, 71, 81, 81, 92, 92, 97, 97, 105, 105, 107, 107, 110, 110, 115, 115, 126, 126, 127, 127, 136, 136, 137, 137, 145, 145, "…", 817, 817, 827, 827, 831, 831, 846, 846, 852, 852]}, "(0, ζ, 0)": {"ζ = 0": [0, 0, 0, 71, 73, 78, 79, 84, 88, 89, 93, 97, 97, 99, 110, 112, 115, "…", 835, 844, 848, 853, 899], "ζ = 1/4*": [32, 37, 63, 75, 76, 77, 77, 82, 87, 88, 93, 95, 102, 103, 108, "…", 822, 864, 869, 870, 899], "ζ = 1/2": [59, 59, 64, 64, 81, 81, 82, 82, 91, 91, 101, 101, 103, 103, 107, 107, 118, 118, 123, 123, 124, 124, 129, 129, 134, 134, 141, 141, 152, 152, "…", 788, 788, 811, 811, 816, 816, 877, 877, 891, 891]}, "(0, 0, ζ)": {"ζ = 0": [0, 0, 0, 71, 73, 78, 79, 83, 88, 89, 93, 97, 97, 99, 110, 112, 115, "…", 828, 844, 848, 848, 853], "ζ = 1/4*": [38, 40, 61, 66, 78, 79, 84, 86, 87, 90, 92, 93, 98, 99, 105, "…", 832, 844, 847, 849, 856], "ζ = 1/2": [64, 64, 71, 71, 75, 75, 90, 90, 91, 91, 95, 95, 101, 101, 104, 104, 108, 108, 110, 110, 121, 121, 126, 126, 127, 127, 138, 138, 150, 150, "…", 803, 803, 827, 827, 829, 829, 845, 845, 855, 855]}}, "density_of_states": {"bin_width_cm-1": 50, "percent_of_modes": [1, 11, 16, 15, 10, 10, 5, 3, 4, 1, 8, 3, 0, 0, 0, 6, 5, 3]}, "mean_frequency_cm-1": 329, "mean_frequency_by_element_cm-1": {"La": 129, "Si": 530, "N": 458, "F": 207}, "debye_temperature_of_the_mean_frequency_K": 630, "widest_gap_cm-1": 172, "branch_groups": [{"branches": 80, "range_cm-1": [0, 471], "kinetic_energy_percent": {"La": 45, "N": 34, "F": 15}}, {"branches": 12, "range_cm-1": [496, 578], "kinetic_energy_percent": {"N": 72, "Si": 26}}, {"branches": 4, "range_cm-1": [750, 772], "kinetic_energy_percent": {"N": 68, "Si": 31}}, {"branches": 8, "range_cm-1": [779, 835], "kinetic_energy_percent": {"N": 79, "Si": 21}}, {"branches": 4, "range_cm-1": [844, 899], "kinetic_energy_percent": {"N": 66, "Si": 33}}], "zero_point_energy_meV_per_atom": 61.1, "vibrational_free_energy_meV_per_atom": {"50 K": 61, "100 K": 59, "200 K": 46, "298 K": 26, "600 K": -73, "1000 K": -260}, "vibrational_entropy_J_per_K_mol_atoms": {"50 K": 1.9, "100 K": 6.9, "200 K": 16.2, "298 K": 23.5, "600 K": 38.6, "1000 K": 50.8}, "isochoric_heat_capacity_J_per_K_mol_atoms": {"50 K": 4.3, "100 K": 10.3, "200 K": 16.5, "298 K": 19.7, "600 K": 23.2, "1000 K": 24.3}, "isochoric_specific_heat_at_298_K_J_per_g_K": 0.34, "mean_on_site_force_constant_N_per_m": {"La": 166, "Si": 557, "N": 218, "F": 53}, "rms_displacement_along_one_axis_at_298_K_Å": {"La": 0.072, "Si": 0.06, "N": 0.087, "F": 0.112}, "rms_displacement_along_one_axis_at_0_K_Å": {"La": 0.033, "Si": 0.04, "N": 0.06, "F": 0.069}, "rms_displacement_by_axis_at_298_K_Å": {"La": {"a": 0.072, "b": 0.068, "c": 0.075}, "Si": {"a": 0.061, "b": 0.058, "c": 0.061}, "N": {"a": 0.088, "b": 0.084, "c": 0.09}, "F": {"a": 0.092, "b": 0.132, "c": 0.108}}}, "ground_state": {"method": "r²SCAN", "program": "dft", "energy_above_hull_meV_per_atom": 0, "magnetic_order": "none"}, "notes_on_the_results": {"notes": ["The zone's boundary is listed only where a wave doubles the cell. The softest mode there has 83% of its kinetic energy on La, and moves the atoms mostly along b."]}, "run_times": {"this_property": ["r²SCAN single point, 137 runs: from 28 s (36 atoms, 64 k-points) to 2.1 min (72 atoms, 32 k-points) on 16 vCPUs (AMD EPYC), summing to 3.3 h.", "r²SCAN DFPT permittivity and Born charges with their ground state (36 atoms, 36 k-points, further k-points of its own for the field's response): 46 s on 16 vCPUs (AMD EPYC).", "phonopy, phonon spectrum and thermal properties from given force constants (36 atoms): 7 s on 4 vCPUs (AMD EPYC).", "phonopy, phonon density of states from given force constants (36 atoms): 3 s on 4 vCPUs (AMD EPYC).", "phonopy, phonon dispersion from given force constants (36 atoms): 2 s on 4 vCPUs (AMD EPYC).", "Together these used 52 vCPU-hours."]}}